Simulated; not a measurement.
{"formula": "Zr2Ni3Zn", "space_group": "P6_3/mmc", "property": "orbital make-up of the electronic states", "method": {"name": "r²SCAN, with Löwdin's projections of the states", "program": "our DFT code", "known_error": "In our tests on 61 crystals, our DFT code and VASP agreed within 0.05 eV on a centre and 1 point on a share nine times in ten, but another choice of orbitals often changes a share by 10 to 60% of itself, and typically moves a centre by 0.1 eV, or by 0.3 for an early metal's d and 0.7 for a metal's p."}, "notes": ["Our DFT code projects the states on free atoms' orbitals, made orthogonal by Löwdin's method, and our own script averages over energy, so counts and shares are approximate.", "A shell's centre is the mean energy of the middle 80% of its filled states, over all its element's atoms, and its marks are the means around their 10% and 90% points. Its count includes its share of the bonds, so a formally empty shell has one too.", "In our tests against measurement (in arXiv:1505.05245 and arXiv:2007.11150), r²SCAN put the d states of Zn and Cd 1.6 to 3.2 eV too high.", "Energies are from the Fermi level, and states are counted down to −12 eV, or −17 for Zr 4d and Zn 3d. A shell may have gaps between its marks, so its centre is a mean and needn't be a level. Weight in a distant band can pull a mark far out, and the centre too.", "Densities of states are of both spins, and are converged to about 5%, except beside narrow peaks and in dips. Those at the Fermi level are averaged over about 0.1 eV, so beside a steep edge they take in its tail.", "The rest of the states lies in shells that aren't named, such as most elements' outer s, or in no orbital, as between the atoms. Most metals' empty p shells aren't projected on, so their neighbours' counts and shares take in part of that weight."], "values": {"filled_shells": {"Zr 4d": {"electrons_per_atom": 3.3, "centre_eV": -2.37, "lower_mark_eV": -5.0, "upper_mark_eV": -0.3}, "Ni 3d": {"electrons_per_atom": 8.8, "centre_eV": -2.21, "lower_mark_eV": -3.5, "upper_mark_eV": -1.0}, "Zn 3d": {"electrons_per_atom": 9.9, "centre_eV": -7.37, "lower_mark_eV": -7.5, "upper_mark_eV": -7.1}}, "states_at_the_fermi_level_per_eV_per_atom": 1.09, "mean_states_per_eV_per_atom_in_ranges_from_the_fermi_level": {"−1.5 to 0 eV": 1.13, "−0.3 to 0 eV": 0.92, "0 to 0.3 eV": 0.9, "0 to 1.5 eV": 0.9}, "shares_at_the_fermi_level_percent": {"Zr 4d": 48, "Ni 3d": 34, "the rest": 17}, "states_at_the_fermi_level_per_eV_per_atom_of_its_element": {"Zr 4d": 1.58, "Ni 3d": 0.75, "Zn 3d": 0.022}}, "structure": {"cell": {"a": 5.001, "c": 7.916}, "sites": [["Zr", "4f", "1/3", "2/3", 0.0588], ["Ni", "6h", 0.83, 0.66, 0.25], ["Zn", "2a", 0, 0, 0]], "relaxed_in": "r²SCAN", "starting_structure": "a calculated one from the Alexandria database"}, "ground_state": {"method": "r²SCAN", "program": "our DFT code", "energy_above_hull_meV_per_atom": 63, "magnetic_order": "none"}, "notes_on_the_results": {"notes": ["Within 1.5 eV of the Fermi level the density of states, per eV and atom and averaged over about 0.1 eV, is highest (2.77) at −1.30 eV. It stays above half of that from −1.48 to −1.07 eV. Within 1.5 eV of the Fermi level it is lowest (0.14) at +1.45 eV."]}, "run_times": {"this_property": ["Our DFT code, r²SCAN single point with density of states (12 atoms, 320 k-points, 2,025-point k-mesh for the density of states): 16 s on 16 vCPUs (AMD EPYC)."]}}